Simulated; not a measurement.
{"material": "amorphous Zr₃₄La₃₁Mg₂₄Hf₁₁ oxynitride with 12% N", "family": "amorphous high-κ oxides", "design": {"base": "Zr", "second": "Hf", "second_percent": 11, "third": "Mg", "third_percent": 24, "fourth": "La", "fourth_percent": 31, "nitrogen": 12}, "nominal_atomic_percent": {"Hf": 4.38, "La": 12.33, "Mg": 9.55, "N": 7.23, "O": 53.0, "Zr": 13.52}, "method": "One cell of this glass, which learned potentials quenched from the melt and DFT then relaxed. One cell's values scatter about the glass's. Springs kept the hot anions from pairing. So fast a quench leaves more disorder than a real glass has, and the composition may really crystallise or unmix. VASP then calculated the cells in r²SCAN+rVV10 at one k-point, without spin. A cell counts as relaxed if no force is over 0.15 eV/Å. A learned potential proposes how the ions follow a strain or a field, and directions in which it slides are pinned. That can leave one cell's modulus a fifth too high. The moduli are Voigt's averages, an upper bound. Neighbours are counted within 1.32 times the cation's usual distance to its three nearest anions, and their means are over the cations. The mean bond length averages each kind of bond's median. The formation energy is from the elements' crystals and molecules, whose runs had their own cutoff and k-meshes, with no correction. The electrons' responses are plain r²SCAN's. The spectrum is of independent electrons on a finer mesh, with the empty bands raised by HSE06's shift. Tauc's line is fitted where α is 30,000 to 200,000 per cm, and no gap is given where it ends well below the cells' lowest transitions. The index is at 633 nm, from ε∞ in a finite field, with that spectrum's dispersion.", "check_against_measurements": {"summary": "Against measurements on dense films and bulk glasses of oxides and oxynitrides, this method's mean error, and its root-mean-square error in a change, were: density 1% low and 5% (45 cases); Young's modulus 18% low and 21% (29 cases); index 1% high and 3% (34 cases); dielectric constant κ 3% low and 37% (76 cases); Tauc gap 13% low and 23% (31 cases, and 1 with no value). Over amorphous materials of all sorts, they were 1% high and 2% for 50 bond lengths, and 1% high and 13% for 53 coordination numbers. No formation energy or thermal conductivity was compared.", "properties": {"density": {"bar": "met", "least_change_taken_as_resolved": "12%"}, "Young's modulus": {"bar": "missed, with an error in a change of 21% (23% among films), against a bar of 11% and 64% for predicting no change", "least_change_taken_as_resolved": "26%"}, "refractive index": {"bar": "missed, with an error in a change of 4.1% among films, against a bar of 3.5% and 19% for predicting no change", "least_change_taken_as_resolved": "7%"}, "dielectric constant κ": {"bar": "missed, with an error in a change of 37% (45% among films), against a bar of 15% and 90% for predicting no change", "least_change_taken_as_resolved": "57%"}, "Tauc gap": {"bar": "missed, with an error in a change of 23%, against a bar of 9% and 39% for predicting no change", "least_change_taken_as_resolved": "26%"}, "mean bond length": {"bar": "missed, with an error in a change of 2.7% among films, against a bar of 2% and 22% for predicting no change", "least_change_taken_as_resolved": "4%"}, "mean coordination number": {"bar": "missed, with an error in a change of 13% (15% among films), against a bar of 10% and 69% for predicting no change", "least_change_taken_as_resolved": "17%"}}}, "known_limit": "In the comparison with measurements, five of nine films with much La or Zr had a calculated κ of 1.6 to 1.8 times the measured one, though two of LaLuO₃ had a third too little. So a rise in κ that comes from adding either may not be real.", "atoms_in_the_cell": {"Hf": 5, "La": 11, "Mg": 9, "N": 7, "O": 51, "Zr": 13}, "density_g_per_cm3": 5.92, "youngs_modulus_gpa": 120.044, "mean_coordination": 5.974, "mean_bond_length_angstrom": 2.232, "formation_energy_ev_per_atom": -3.301, "static_dielectric_constant": 20.979, "refractive_index": 2.124, "tauc_gap_ev": 4.214, "bulk_modulus_gpa": 110.389, "shear_modulus_gpa": 45.514, "electronic_dielectric_constant": 4.336, "hse06_gap_between_levels_at_gamma_ev": 4.547, "failures": [], "structure_from_the_learned_potential": {"cubic_cell_side_angstrom": 10.989, "positions_angstrom": {"Hf": [[2.682, 5.773, 6.396], [8.776, 9.066, 5.87], [2.656, 4.354, 3.502], [8.867, 2.052, 3.01], [0.43, 7.804, 7.192]], "La": [[3.377, 9.27, 6.302], [0.591, 9.124, 0.132], [3.411, 9.212, 2.482], [1.414, 1.779, 0.849], [5.68, 3.712, 5.477], [0.339, 0.133, 8.02], [0.142, 10.541, 3.98], [4.731, 3.458, 0.701], [7.746, 5.169, 10.4], [4.154, 10.499, 10.004], [10.918, 5.044, 1.511]], "Mg": [[10.542, 6.402, 9.616], [2.756, 6.227, 1.15], [0.519, 6.594, 4.373], [8.512, 8.891, 9.772], [8.662, 4.997, 4.006], [5.942, 0.246, 1.681], [4.96, 4.788, 8.578], [9.95, 3.183, 9.004], [5.933, 0.303, 6.883]], "N": [[1.395, 4.616, 5.149], [1.835, 7.53, 5.715], [7.137, 7.474, 10.026], [1.402, 6.004, 8.081], [10.637, 9.664, 6.317], [7.055, 5.719, 5.0], [6.96, 2.399, 7.319]], "O": [[5.988, 5.447, 0.798], [2.969, 2.587, 9.814], [4.897, 8.495, 4.583], [4.107, 6.855, 7.588], [1.873, 8.761, 8.468], [9.372, 4.135, 5.775], [1.8, 1.572, 5.946], [8.561, 2.427, 10.25], [1.66, 6.055, 2.802], [2.655, 8.043, 0.35], [8.962, 9.228, 3.903], [6.606, 5.622, 7.931], [9.385, 5.101, 8.603], [2.588, 0.166, 8.169], [4.322, 3.129, 3.578], [6.001, 3.648, 9.774], [7.455, 2.394, 4.416], [3.852, 4.0, 7.189], [5.319, 9.508, 1.045], [9.855, 6.388, 3.266], [2.429, 10.394, 4.318], [1.225, 6.074, 10.665], [10.109, 1.705, 4.648], [7.83, 10.868, 9.631], [4.365, 6.966, 2.193], [10.354, 1.077, 1.916], [9.136, 9.459, 0.636], [9.891, 7.006, 6.046], [0.199, 8.787, 2.391], [10.274, 8.269, 9.03], [4.641, 8.094, 9.814], [4.442, 1.269, 5.915], [4.971, 1.097, 8.472], [9.618, 6.63, 0.495], [2.353, 10.725, 0.703], [7.785, 10.816, 6.164], [10.007, 1.978, 7.433], [5.352, 9.512, 7.56], [10.864, 0.384, 10.318], [7.757, 7.889, 7.163], [0.237, 3.533, 10.51], [1.239, 3.123, 7.87], [5.512, 1.28, 0.074], [4.062, 5.535, 4.669], [7.095, 7.556, 2.37], [9.005, 3.878, 2.398], [7.738, 0.92, 1.816], [3.646, 5.318, 9.993], [2.582, 4.158, 1.383], [1.8, 2.385, 3.271], [4.434, 0.394, 2.858]], "Zr": [[1.833, 4.294, 9.481], [5.618, 6.858, 3.875], [2.81, 7.193, 9.398], [8.351, 5.759, 6.774], [3.213, 1.978, 7.619], [6.727, 1.821, 9.317], [6.007, 7.677, 8.256], [0.363, 3.059, 5.924], [8.416, 1.788, 6.16], [3.328, 1.307, 4.192], [9.009, 0.541, 0.182], [9.129, 8.007, 2.235], [5.814, 7.556, 0.619]]}}, "structure_relaxed_by_dft": {"cubic_cell_side_angstrom": 10.996, "positions_angstrom": {"Hf": [[2.691, 5.774, 6.397], [8.789, 9.058, 5.88], [2.658, 4.36, 3.5], [8.868, 2.062, 3.013], [0.437, 7.808, 7.197]], "La": [[3.382, 9.274, 6.295], [0.585, 9.118, 0.114], [3.402, 9.22, 2.462], [1.415, 1.777, 0.846], [5.691, 3.7, 5.478], [0.329, 0.134, 8.039], [0.142, 10.546, 3.975], [4.73, 3.457, 0.694], [7.759, 5.143, 10.426], [4.142, 10.499, 9.995], [10.926, 5.066, 1.517]], "Mg": [[10.542, 6.4, 9.609], [2.756, 6.239, 1.151], [0.537, 6.595, 4.375], [8.512, 8.897, 9.776], [8.672, 5.021, 4.003], [5.942, 0.245, 1.682], [4.968, 4.778, 8.589], [9.95, 3.182, 9.02], [5.938, 0.293, 6.89]], "N": [[1.399, 4.619, 5.138], [1.84, 7.531, 5.716], [7.152, 7.455, 10.043], [1.407, 6.007, 8.084], [10.65, 9.678, 6.322], [7.055, 5.728, 5.009], [6.964, 2.398, 7.317]], "O": [[6.014, 5.426, 0.838], [2.966, 2.588, 9.841], [4.887, 8.49, 4.572], [4.109, 6.86, 7.577], [1.883, 8.766, 8.478], [9.38, 4.155, 5.775], [1.809, 1.594, 5.94], [8.557, 2.434, 10.261], [1.659, 6.064, 2.801], [2.669, 8.058, 0.338], [8.982, 9.225, 3.913], [6.604, 5.621, 7.944], [9.387, 5.099, 8.61], [2.573, 0.176, 8.181], [4.324, 3.128, 3.588], [6.014, 3.648, 9.784], [7.458, 2.394, 4.426], [3.86, 3.995, 7.2], [5.336, 9.507, 1.042], [9.872, 6.407, 3.278], [2.423, 10.4, 4.314], [1.232, 6.105, 10.661], [10.105, 1.706, 4.653], [7.83, 10.879, 9.634], [4.363, 6.961, 2.176], [10.349, 1.092, 1.916], [9.13, 9.468, 0.633], [9.892, 7.02, 6.073], [0.213, 8.813, 2.375], [10.289, 8.28, 9.043], [4.657, 8.084, 9.82], [4.446, 1.27, 5.916], [4.97, 1.107, 8.472], [9.643, 6.647, 0.497], [2.361, 10.735, 0.696], [7.786, 10.803, 6.179], [10.01, 1.989, 7.448], [5.342, 9.518, 7.575], [10.867, 0.378, 10.333], [7.767, 7.896, 7.192], [0.23, 3.552, 10.526], [1.247, 3.133, 7.877], [5.511, 1.282, 0.072], [4.06, 5.529, 4.664], [7.105, 7.559, 2.372], [9.015, 3.893, 2.402], [7.732, 0.936, 1.821], [3.656, 5.324, 9.992], [2.57, 4.169, 1.369], [1.802, 2.381, 3.249], [4.424, 0.399, 2.845]], "Zr": [[1.837, 4.297, 9.501], [5.618, 6.848, 3.865], [2.816, 7.196, 9.4], [8.35, 5.763, 6.79], [3.214, 1.979, 7.615], [6.726, 1.817, 9.327], [6.009, 7.673, 8.26], [0.354, 3.07, 5.939], [8.418, 1.767, 6.164], [3.328, 1.31, 4.189], [9.008, 0.545, 0.198], [9.135, 8.018, 2.232], [5.825, 7.558, 0.621]]}}, "run_times": ["melt and quench on the learned potential PET-MAD-S 1.6 (with VASP's single points, to correct its pressure), 6 runs (96 to 103 atoms): 8,110 to 9,315 s each on 4 vCPUs (AMD EPYC).", "r²SCAN+rVV10 relaxation in VASP, 6 runs (96 to 103 atoms): 374 to 1,754 s each on 16 vCPUs (AMD EPYC, Intel Xeon).", "r²SCAN response to a field in VASP, 4 runs (96 to 103 atoms): 1,656 to 3,413 s each on 16 vCPUs (AMD EPYC, Intel Xeon).", "r²SCAN+rVV10 force constants in VASP, 4 runs (96 to 103 atoms): 781 to 1,637 s each on 16 vCPUs (AMD EPYC, Intel Xeon).", "r²SCAN+rVV10 elastic constants in VASP, 6 runs (96 to 103 atoms): 1,104 to 1,892 s each on 16 vCPUs (AMD EPYC, Intel Xeon).", "HSE06 levels in VASP, 4 runs (96 to 103 atoms): 221 to 538 s each on 16 vCPUs (AMD EPYC, Intel Xeon).", "r²SCAN optical spectrum in VASP, 4 runs (96 to 103 atoms): 743 to 1,273 s each on 16 vCPUs (AMD EPYC, Intel Xeon)."]}